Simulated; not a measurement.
{"formula": "C12H30N4O4", "space_group": "P-1", "property": "orbital make-up of the electronic states", "method": {"name": "r²SCAN+rVV10, with Löwdin's projections of the states", "program": "our DFT code", "known_error": "In our tests on 61 crystals, our DFT code and VASP agreed within 0.05 eV on a centre and 1 point on a share nine times in ten, but another choice of orbitals often changes a share by 10 to 60% of itself, and typically moves a centre by 0.1 eV, or by 0.3 for an early metal's d and 0.7 for a metal's p."}, "notes": ["Our DFT code projects the states on free atoms' orbitals, made orthogonal by Löwdin's method, and our own script averages over energy, so counts and shares are approximate.", "A shell's centre is the mean energy of the middle 80% of its filled states, over all its element's atoms, and its marks are the means around their 10% and 90% points. Its count includes its share of the bonds, so a formally empty shell has one too.", "What a shell has below the lowest energy that is counted, as in the 2s bands of N, O and F, is left out, so its count can be short.", "Energies are from the valence-band top, and states are counted down to −12 eV. A shell may have gaps between its marks, so its centre is a mean and needn't be a level. Weight in a distant band can pull a mark far out, and the centre too.", "The shares of the highest filled and the lowest empty state are means over any states that are degenerate with them. Those within 0.3 eV can differ, since a flatter band nearby can outweigh that state.", "The rest of the states lies in shells that aren't named, such as most elements' outer s, or in no orbital, as between the atoms.", "The remaining notes are on the crystal's structure and ground state.", "In a crystal of molecules, the gap in r²SCAN+rVV10 was typically 35 to 45% narrower than by G₀W₀ in our tests."], "structure": {"cell": {"a": 5.107, "b": 7.256, "c": 10.709, "alpha": 97.44, "beta": 95.41, "gamma": 103.64}, "sites": [["C", "2i", 0.0092, 0.2496, 0.0959], ["C", "2i", 0.0885, 0.4487, 0.7919], ["C", "2i", 0.1077, 0.9467, 0.9848], ["C", "2i", 0.2058, 0.6425, 0.8758], ["C", "2i", 0.3057, 0.3455, 0.7613], ["C", "2i", 0.4258, 0.212, 0.4129], ["H", "2i", 0.0173, 0.5305, 0.2971], ["H", "2i", 0.0633, 0.6426, 0.1617], ["H", "2i", 0.1156, 0.2323, 0.1857], ["H", "2i", 0.1633, 0.3363, 0.0479], ["H", "2i", 0.184, 0.2046, 0.5895], ["H", "2i", 0.2207, 0.9319, 0.0738], ["H", "2i", 0.1553, 0.7363, 0.5772], ["H", "2i", 0.1807, 0.9572, 0.3289], ["H", "2i", 0.2575, 0.0335, 0.9348], ["H", "2i", 0.3109, 0.6222, 0.9653], ["H", "2i", 0.2843, 0.5484, 0.509], ["H", "2i", 0.3615, 0.7309, 0.8297], ["H", "2i", 0.3989, 0.3079, 0.8476], ["H", "2i", 0.4672, 0.4385, 0.7209], ["H", "2i", 0.4698, 0.0296, 0.6675], ["O", "2i", 0.1968, 0.1692, 0.6751], ["O", "2i", 0.2317, 0.2819, 0.4446], ["N", "2i", 0.3159, 0.687, 0.5519], ["N", "2i", 0.3769, 0.0364, 0.3444]], "relaxed_in": "r²SCAN+rVV10", "starting_structure": "a measured one from the Crystallography Open Database"}, "values": {"filled_shells": {"C 2p": {"electrons_per_atom": 2.8, "centre_eV": -3.97, "lower_mark_eV": -8.0, "upper_mark_eV": -1.3}, "H 1s": {"electrons_per_atom": 0.7, "centre_eV": -4.78, "lower_mark_eV": -9.2, "upper_mark_eV": -1.4}, "O 2p": {"electrons_per_atom": 4.8, "centre_eV": -2.86, "lower_mark_eV": -7.4, "upper_mark_eV": -0.4}, "N 2p": {"electrons_per_atom": 4.2, "centre_eV": -4.5, "lower_mark_eV": -8.8, "upper_mark_eV": -0.1}}, "shares_within_0.3_eV_of_the_valence_band_top_percent": {"N 2p": 79, "O 2p": 13, "C 2p": 6, "H 1s": 1, "the rest": 1}, "shares_within_0.3_eV_of_the_conduction_band_bottom_percent": {"C 2p": 38, "H 1s": 17, "N 2p": 16, "O 2p": 7, "the rest": 21}, "shares_of_the_highest_filled_state_percent": {"N 2p": 81, "O 2p": 9, "C 2p": 6, "H 1s": 2, "the rest": 1}, "shares_of_the_lowest_empty_state_percent": {"C 2p": 42, "N 2p": 16, "H 1s": 12, "O 2p": 8, "the rest": 21}}, "ground_state": {"method": "r²SCAN+rVV10", "program": "our DFT code", "energy_above_hull_meV_per_atom": 61, "magnetic_order": "none"}, "notes_on_the_results": {"notes": ["The remaining notes are on the crystal's structure and ground state.", "Its volume ends 8% smaller than in the measured structure from which it began. The calculation leaves out thermal and zero-point expansion."]}, "run_times": {"this_property": ["Our DFT code, r²SCAN+rVV10 single point with density of states (50 atoms, 60 k-points, 528-point k-mesh for the density of states): 1.8 min on 16 vCPUs (Intel Xeon)."]}}